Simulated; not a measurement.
{"what": "One Ne atom of 25 eV hits bare W(110), along the normal, as an ion from a plasma would", "aimed_at": "point 1 of an evenly scattered sequence", "series": "Other records change one of the energy, the projectile, the angle, the aim and the surface.", "method": "Born–Oppenheimer dynamics on r²SCAN forces from plane-wave PAW DFT in VASP, at a cutoff of 400 eV, with the PAW files W_sv_GW and Ne_GW, the Γ point, Gaussian smearing of 0.2 eV and no dipole correction. Our script moved the atoms by velocity Verlet, with a varying time step. The slab was relaxed in r²SCAN, to forces of 0.03 eV/Å, and starts at rest, with no thermal or zero-point motion. The Ne arrives as a neutral atom with 25 eV far from the surface, and stands for an ion that has been neutralised on its way in. The atoms at the slab's back are on weak springs, with friction and a mass of at least 16 daltons, so that they take up the shock as a deep solid would. Atoms over 5.4 Å to the side of the first contact have a weaker friction, which takes up what would have spread sideways, unless the projectile has touched them or they're off their sites. Spin-polarised states are tried as atoms come loose, but only for H and for those with two or more unpaired electrons when free, and not always for fast ones, which can be taken out from 1 Å beyond a bond's length. If a trial's state is lower, and the atom or group that gains the moment is loose, that gets the difference back as motion, having been pulled back by too high a state. Otherwise the difference is lost. Whatever comes clear of the slab is taken out of the cell, and its energy is corrected for the rest of its way by calculating it and the slab apart. The run ends 60 fs after the last atom had 1 eV or was on its way out, or at a limit of time or steps. It goes on for up to 510 fs after the hardest collision while a halogen, or a projectile heavier than He, is driven in and most of the energy is potential, since it may then rebound. If a bond has changed, an atom other than H is over 2 Å from its place, or the slab has gained or lost an atom, it's then relaxed with its back held, which is a sudden quench.", "surface": "The slab was cut from the bulk crystal, with 5 atomic layers. The lowest 2 are held at the bulk's places. For this impact it was repeated sideways, to 2.17 times the area. The cell is W₁₃₀, over 184 Å², and 8.9 Å thick. Here only 26 atoms count as its back, and the rest are free.", "known_errors": "This is one trajectory, and no yield or mean. The first collision changes smoothly with the aim and the energy, but what leaves and what damage stays can change wholly with a shift of a few tenths of an Å, as a real surface's vibrations would bring. The surface is undamaged, where one under a plasma is soon disordered. The electrons stay in their ground state, so an ion's neutralisation energy and any heating of the electrons are left out. Along the part of its path that lies no more than 1 Å outside the slab, Lindhard and Scharff's formula puts the projectile's loss to them at 0.6 eV (2% of its energy), which is only a rough guide for so slow an atom. The usual cells' sizes and frictions were tested with the learned potential NEP89 and a ZBL repulsion, on 780 impacts of Ar at 25 to 75 eV on 13 surfaces, against cells of about 800 to 1,500 atoms, which for the amorphous ones were wider but no deeper. The projectile's fate was the same in 97%, and the energy that it kept differed by a mean 0.4% of the impact's. Where either cell lost an atom off its top, both lost as many in about 70%. The counts of broken bonds differed by 28% of their mean. In r²SCAN this method passed our check against measured scattering and trapping of noble gases on Pt and W, which doesn't test damage or sputtering. For Xe of 4 to 14 eV on Pt(111), the 89 of 96 trajectories that left at the measured angles lost a mean 47% of their energy, against 53% measured at 800 K (Rettner, Barker and Bethune, Phys. Rev. Lett. 67, 2183 (1991), read off a later replot). Their mean error was 11% of the loss, and 34% of its larger changes, of which 94% had the right sign. That met the mark that we had set beforehand. Of He atoms of 8, 15 and 25 eV on W(100), in a narrower cell of 64 atoms with the c(2×2) reconstruction, 0 of 32, 4 of 32, 9 of 32 weren't reflected, which a thin slab and a short run overstate, against 1%, 6%, 20% measured (van Gorkum and Kornelsen, Radiat. Eff. 52, 25 (1980)). That met the mark that we had set beforehand.", "depths": "Depths count down from the host's top, which is the highest atom of its own elements in the slab at rest, outside any loose molecule, and are negative above that. Bonds are judged by distance.", "first_atoms_near_the_line_of_flight_in_r²SCAN": [{"atom": "W", "depth_Å": 0.0, "off_the_line_by_Å": 0.87, "bonded_to": "10 W", "its_shortest_bond_Å": 2.67, "Bader_charge_e": -0.06}, {"atom": "W", "depth_Å": 2.15, "off_the_line_by_Å": 0.84, "bonded_to": "14 W", "its_shortest_bond_Å": 2.67, "Bader_charge_e": 0.05}, {"atom": "W", "depth_Å": 4.4, "off_the_line_by_Å": 0.87, "bonded_to": "14 W", "its_shortest_bond_Å": 2.74, "Bader_charge_e": 0.01}, {"atom": "W", "depth_Å": 6.64, "off_the_line_by_Å": 0.84, "bonded_to": "14 W", "its_shortest_bond_Å": 2.67, "Bader_charge_e": 0.05}], "outcome_in_r²SCAN": "The Ne is reflected, and keeps 18.88 eV (75.5% of its energy). Nothing else leaves within 252 fs. No bond is left broken or new.", "the_trajectory_in_r²SCAN": {"fs": 252, "steps": 103, "the_projectile's_greatest_depth_Å": -0.91, "its_closest_approaches_Å": {"W": 1.41}, "what_came_clear": [{"what": "Ne", "through": "the top", "clear_after_fs": 68, "kinetic_energy_far_away_eV": 18.88, "degrees_from_the_normal": 46, "turned_by_degrees": 134, "cost_of_the_rest_of_its_way_when_taken_out_eV": 0.01}], "greatest_kinetic_energy_of_one_of_the_slab's_atoms_eV": {"W": {"in_the_trajectory": 4.53, "from_a_head-on_collision_of_two_free_atoms": 8.91}}, "where_the_energy_is_at_the_end_eV": {"the_motion_of_all_that_left": 18.88, "the_motion_of_all_that_stayed": 2.53, "potential_energy": 2.69, "taken_up_by_friction": 0.92, "lost_by_the_total's_error": -0.03}, "some_steps": {"columns": ["fs", "the projectile's depth, Å", "its kinetic energy, eV", "its nearest atom, Å", "the slab's kinetic energy, eV", "the potential energy, eV"], "rows": [[0.8, -3.72, 25.01, "W 3.82", 0.0, -0.02], [5.0, -3.07, 24.94, "W 3.19", 0.0, 0.02], [9.3, -2.42, 24.63, "W 2.57", 0.0, 0.33], [13.5, -1.77, 22.82, "W 1.97", 0.0, 2.06], [18.3, -1.14, 11.03, "W 1.46", 0.31, 13.62], [20.5, -0.98, 6.28, "W 1.41", 1.38, 17.43], [25.1, -0.92, 12.59, "W 1.77", 4.16, 8.15], [30.9, -1.08, 13.63, "W 1.87", 4.91, 6.45], [41.6, -1.82, 17.6, "W 2.25", 4.51, 2.89], [51.4, -2.72, 18.79, "W 2.99", 3.07, 3.17], [56.3, -3.17, 18.91, "W 3.28", 2.54, 3.59], [65.9, -4.08, 18.92, "W 4.10", 2.29, 3.83], [107.9, null, null, null, 1.81, 4.3], [233.9, null, null, null, 2.4, 3.01]]}}, "the_hardest_collision": {"about": "The step with the greatest force on the projectile, before anything had left. Its potential energy counts from the slab at rest and the projectile far away, and is a single point in each method on r²SCAN's structures. ", "fs": 20.5, "depth_Å": -0.98, "nearest_atom": "W", "distance_Å": 1.41, "r²SCAN_force_eV_per_Å": 61.8, "the_projectile's_kinetic_energy_eV": 6.28, "potential_energy_eV": {"r²SCAN": 17.43, "r²SCAN+rVV10": 17.29, "PBEsol": 16.89, "RPBE": 18.16}, "the_methods'_spread": "1.27 eV, which is 5% of the impact's energy"}, "starting_structure": {"about": "36 atoms at and beneath the first contact, relaxed in r²SCAN. All places are in Cartesian Å, with x and y from the aim, and z from the host's top. The line of flight crosses x = y = 0 at z = 2.00.", "cell": [[8.579, -10.784, 0.0], [13.821, 4.044, 0.0], [0.0, 0.0, 22.9]], "atoms": ["W -0.59 -0.64 0.00", "W -0.11 2.05 0.00", "W 2.27 0.71 0.00", "W 1.80 -1.99 0.00", "W -2.97 0.70 0.00", "W -1.06 -3.34 0.00", "W -3.45 -1.99 0.00", "W -2.49 3.40 0.00", "W 2.75 3.40 0.00", "W 4.66 -0.64 0.00", "W 0.37 4.75 0.00", "W 1.32 -4.69 0.00", "W 4.18 -3.34 0.00", "W 5.13 2.05 0.00", "W -5.35 2.05 0.00", "W -5.83 -0.64 0.00", "W 0.84 0.03 -2.15", "W -1.54 1.38 -2.15", "W -2.02 -1.32 -2.15", "W 0.37 -2.67 -2.15", "W 1.32 2.73 -2.15", "W 3.23 -1.32 -2.15", "W 3.70 1.38 -2.15", "W -1.06 4.07 -2.15", "W -4.40 0.03 -2.15", "W -2.49 -4.01 -2.15", "W -3.92 2.73 -2.15", "W 2.75 -4.01 -2.15", "W -0.11 -5.36 -2.15", "W -0.59 -0.64 -4.40", "W -0.11 2.05 -4.40", "W 2.27 0.70 -4.40", "W 1.80 -1.99 -4.40", "W -2.97 0.70 -4.40", "W -1.06 -3.34 -4.40", "W -3.45 -1.99 -4.40"]}, "run_times": ["r²SCAN relaxation in VASP, 2 runs (130 atoms): 6,508 to 8,967 s each on 32 vCPUs (AMD EPYC).", "single points of a free atom or molecule in VASP, in several spin states (r²SCAN) (1 atoms): 35 s on 16 vCPUs (AMD EPYC).", "a leg of a r²SCAN trajectory in VASP, 2 runs (131 atoms): 2,023 to 12,071 s each on 32 vCPUs (AMD EPYC).", "single points in VASP (r²SCAN, r²SCAN+rVV10, PBEsol, RPBE), 2 runs (130 to 131 atoms): 1,585 to 1,942 s each on 32 vCPUs (Intel Xeon).", "single points of a free atom or molecule in VASP, in several spin states (r²SCAN, r²SCAN+rVV10, PBEsol, RPBE) (1 atoms): 72 s on 16 vCPUs (AMD EPYC).", "r²SCAN single point in VASP, with Bader's charges by critic2 (130 atoms): 938 s on 32 vCPUs (AMD EPYC)."]}